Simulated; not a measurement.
{"formula": "PdPt3Cu2", "space_group": "P-3m1", "property": "magnetocrystalline anisotropy and orbital moments", "method": {"name": "r²SCAN with spin–orbit coupling, in the projected form, by second variation, summed by tetrahedra", "program": "dft", "known_error": "On 20 ferromagnetic metals in our tests, given their measured structures and orders, it had the measured easy direction for 16 and the anisotropy constant within a factor of two for 10, but another order can reverse its sign. r²SCAN has no unique form for spins that can tilt. On 60 random magnets with small cells, in the DFT code but with smearing, older PAW data and coarser k-meshes, the spin–orbit part in its multicollinear form, which we trust less, differed from the projected form's by a median of 21%, and had the other sign for 6. In the projected form, second variation came within 10% of self-consistent runs for 56 of the 58 of those that had both."}, "notes": ["With so heavy an element, second variation can be a third off a self-consistent result.", "The anisotropy is for 0 K, and includes the dipolar energy. We haven't tested the orbital moments against measurements.", "An element's sites are numbered as they come in the structure."], "caution": "The crystal's structure or ground state is in some doubt; see the notes after the results.", "structure": {"cell": {"a": 2.727, "c": 13.155}, "sites": [["Pd", "1a", 0, 0, 0], ["Pt", "1b", 0, 0, 0.5], ["Pt", "2d", "1/3", "2/3", 0.1785], ["Cu", "2d", "1/3", "2/3", 0.6614]], "relaxed_in": "r²SCAN", "starting_structure": "a calculated one from the Open Quantum Materials Database"}, "values": {"anisotropy_constant_MJ_per_m3": -0.94, "anisotropy_energy_meV_per_magnetic_atom": -0.5, "easy_plane_at_right_angles_to": "c", "direction_is_clear_of_the_k_point_error": true, "spin_magnetisation_T": 0.08, "orbital_moments_μB": {"spins along c": {"Pd": 0.037, "Pt1": 0.004, "Pt2": 0.022, "Cu": 0.001}, "spins along a": {"Pd": 0.008, "Pt1": 0.007, "Pt2": 0.035, "Cu": -0.002}}}, "ground_state": {"method": "r²SCAN", "program": "dft", "energy_above_hull_meV_per_atom": 7, "magnetic_order": "ferromagnetic", "kind_of_order_is_decided_in_this_method": false}, "notes_on_the_results": {"notes": ["Spin–orbit coupling is added to the collinear state by second variation. In r²SCAN the spin moments within atomic spheres are Pd 0.37, Pt2 0.09 μB.", "The spins lie in the plane at right angles to c. Along c they cost 0.50 meV per magnetic atom more, so K = −0.94 MJ/m³, to within about 0.16 from the k-points and how they are summed.", "In meV per magnetic atom, the energy along a less that along c is made of −0.322 from spin–orbit coupling in second variation with smearing, −0.174 from removing the smearing and −0.002 from the dipolar fields between the atoms (without a sample's shape). Half the change in each element's spin–orbit energy is Pd +0.179, Pt −0.450, Cu +0.009. That splits what two elements cause together equally between them, and would add up to the first part if second order were exact. The shares leave out what removing the smearing adds, so they are at best a rough guide to which element causes the anisotropy.", "Orbital moments are means over a site's atoms, projected on orthogonalised (Löwdin) atomic orbitals, in second variation, and positive where parallel to the atom's spin.", "The anisotropy field 2|K|/M would be 29.6 T, but no field, magnetic hardness or energy product is given as a value where μ₀M is under 0.2 T.", "The dipolar part is summed over the spin density of the run without spin–orbit coupling. It leaves out each atom's field on itself, taking an atom to be all the points that lie nearest to it.", "In its projected form, r²SCAN sees the spin density only along the direction that is being tested, so a tilt of the spins away from that direction has no exchange field.", "The finest k-mesh has 15,552 points. The directions' energies are summed on it by tetrahedra, which have no smearing but converge more slowly with the k-mesh. The density, the spin and orbital moments and the elements' shares have a Gaussian smearing of 0.1 eV. The PAW data and the cutoff, of 627 eV, are the defaults of the DFT code.", "The remaining notes are on the crystal's structure and ground state.", "The magnetic order is undecided, since the lowest states are too close to rank with confidence. DFT often gives a metal weak moments that the real one lacks, so this one's may not be real."]}, "run_times": {"this_property": ["r²SCAN single point (6 atoms, 576 k-points, spin-polarised): 19 s on 4 vCPUs (Intel Xeon).", "NumPy and SciPy, dipolar sum over the spin density: 4 s on 4 vCPUs (Intel Xeon).", "r²SCAN single point with force-theorem magnetic anisotropy, continued from the converged state, 2 runs (6 atoms, 576 k-points, spin-polarised): 2.8 min (4,608-point k-mesh for the non-self-consistent bands) and 7.3 min (15,552-point k-mesh for the non-self-consistent bands) on 4 vCPUs (Intel Xeon).", "Together these used 42 vCPU-minutes."]}}